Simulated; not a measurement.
{"step": "Ni(tmeda)Cl2* + Al* → Ni(tmeda)Cl* + AlCl*", "covered_by": "Al*, 20 in the cell, or 12.2 a nm²", "abbreviations": {"tmeda": "tetramethylethylenediamine, C6H16N2"}, "face": "NiAl(110)", "about": "Part of a network of reactions for the thermal atomic layer deposition of NiAl on itself. The slab was cut from the crystal at rev-vdW-DF2's lattice (a = 2.881 Å), and is 6.2 Å thick, with its lowest 50% of atoms held and Al and Ni outermost. In rev-vdW-DF2 it had the lowest surface energy of 8 endings of 5 low-index faces that aren't polar, each in its smallest cell, at chemical potentials midway between those of the film's equilibria with its two neighbouring solids. In rev-vdW-DF2's tests of this slab with Cl, CO and an adatom, a finer k-mesh than the energies' moved an energy of adsorption by up to 0.02 eV (1.2%), a wider cell (where the site was the same) by 0.01 eV (1.1%), and more held layers by 0.04 eV (2.9%), where the percentages are of those energies' mean size.", "method": "Plane-wave PAW DFT in our DFT code. rev-vdW-DF2 made the structures and vibrations, from starts that learned potentials proposed, and r²SCAN+rVV10, optB88-vdW and RPBE are single points on those structures. optB88-vdW is close kin to rev-vdW-DF2, so their agreement shows little. RPBE has no dispersion, so it binds large fragments too weakly, to the slab and to each other. A star marks what is adsorbed. Energies are electronic, with no zero-point energy unless they say so. PET-MAD ran with D3 dispersion. The slab is Al56Ni56, with its lowest 56 atoms held, in a cell of 1.64 nm² by 27.5 Å, with a dipole correction. Its k-mesh is 2×2 shifted for structures and 3×3 for energies, which are extrapolated from a Gaussian smearing of 0.2 eV. Each energy had a search for lower electronic states. rev-vdW-DF2's also tested for a magnet, and the other methods have spin only where it found one. In a bond or a structure the slab's atoms are marked (s) and the layer's (l), and z is from the slab's highest atom under the layer alone. Atoms count as bonded within 1.22 times the sum of their covalent radii plus 0.1 Å, and hollows of different stacking aren't told apart. Wavenumbers are with the slab held still, so by the reduced mass the stretch of a bond to one of its atoms is too low, by up to about half where that atom is much the lighter. The layer is held still too, so the stretch of a heavy atom's bond to one of its light atoms can be several times too low. The layer serves as the surface. Its atoms stay near their places in the lowest arrangement found in which all touch the slab, and none of the slab's moves by over about 1.8 Å. Each energy is taken against that layer alone. Whatever the equation names is added to the whole layer. Whether such a layer would form, or last at a process's temperature, isn't tested here. Each reactant and product is at its lowest found, in a cell of its own with the whole layer. But Ni(tmeda)Cl2* was sought by landing the free molecule, so a lower form may lie behind a barrier. A path may pass through such a form, and the values still count from the given one.", "the_layer_alone_in_rev-vdW-DF2": {"copies_by_their_bonds": {"Al to 1 Al and 2 Ni": 10, "Al to 2 Al and 1 Ni": 6, "Al to 2 Al and 2 Ni": 4}, "contacts_of_bonding_length_between_copies": {"Al–Al": 47}}, "search": "The learned potential PET-MAD began 36 scans and 80 guesses with the bonds half made, and refined the lowest. DFT tried 3 of its lowest paths, and a lower one may exist. Moves between sites are taken to be faster than the step.", "known_errors": ["Against 15 barriers of small molecules on Ru, Rh, Ir and NiAl, derived from measurements (three are those of functionals that match molecular beams, one of them RPBE), the mean absolute error was 0.41 eV (46% of the mean size) in rev-vdW-DF2, 0.50 (55%) in r²SCAN+rVV10, 0.35 (39%) in optB88-vdW and 0.16 (18%) in RPBE. On average rev-vdW-DF2 put the 7 from the gas 0.56 eV (77%) too low, the 5 splittings on the surface 0.29 eV (31%) too low and the 3 recombinations 0.28 eV (22%) too high. In rev-vdW-DF2, 29 differences between them of over 0.2 eV (0.87 on average) were 58% off, and 86% had the right sign. So rev-vdW-DF2 missed our pass mark (0.2 eV and 25%, with differences under 50% off and 85% right in sign). RPBE met it. Trends between faces are barely tested. No measured case had a halogen, a precursor or a large ligand, or was on Mo or a silicide.", "In all 26 whole reactions that were checked against tabulated enthalpies (of metal halides, carbonyls and RuO₄), all four methods put the way from the gaseous precursor to the film too far uphill, by a mean 1.6 to 1.9 eV a molecule (47% to 57% of the mean size). Their spread doesn't show this error, and how it's shared among the steps is unknown.", "That check is of clean faces. Among spectators only two values were checked, water's binding among O on Ru and CO's barrier to burning among O on Rh (with 0.44 of a layer, against the measured 0.5), and the mean absolute error was 0.18 eV (20% of the mean size) in rev-vdW-DF2, 0.33 (37%) in r²SCAN+rVV10, 0.18 (21%) in optB88-vdW and 0.27 (30%) in RPBE. These are too few for a pass.", "A lower arrangement may exist. A fragment that is no step's reactant has seldom had such a start.", "Of 161 random states and tops on covered faces, a search twice as long from another seed found one lower by over 0.1 eV for 29 (18%), by 1.12 eV at most, and only a higher one for 25. It found one for 1 of the 2 that had none.", "In 14 random cases with no spin in the narrower cells, VASP's r²SCAN+rVV10 gave the saddles' heights over their two ends within 0.008 eV of this program's on average (1.0% of their mean size), and 0.04 eV at worst."], "outcome": "The top is a saddle that was converged on DFT's forces, with a negative curvature along its mode. DFT relaxations from its two sides gave the structures before and after it. Those could stop at 0.05 eV/Å, so either may be a shelf and no true minimum.", "top_above_the_reactants_eV": {"covered": {"r²SCAN+rVV10": 0.52, "optB88-vdW": 0.37, "RPBE": 0.45}, "clean": {"rev-vdW-DF2": 0.13, "r²SCAN+rVV10": 0.27, "optB88-vdW": 0.1, "RPBE": 0.02}}, "rise_of_the_top_from_the_clean_face_eV": {"r²SCAN+rVV10": -0.89, "optB88-vdW": -0.53, "RPBE": -0.79, "signs": "agree"}, "rates": {"about": "By transition-state theory, at kT/h over the highest in free energy of the top and the two sides, with no tunnelling, diffusion or count of equivalent paths. Where two fragments meet, a constant is per site, and is to be multiplied by both coverages. The adsorbate's atoms vibrate harmonically on a rigid slab, with imaginary modes and those under 50 cm⁻¹ raised to that, which understates the entropy of what is loosely bound. They leave out the layer's own vibrations and the entropy of its arrangements. The products apart have no energy here, so no rise to them is counted.", "°C": [200, 300, 400], "forward": {"rev-vdW-DF2_zero_point_change_to_the_top_eV": -0.01, "rev-vdW-DF2_prefactor_over_the_top_at_300_°C_per_s": "1.3e+12", "log10_rate_constant_per_s": {"rev-vdW-DF2": [8.0, 8.7, 9.2], "r²SCAN+rVV10": [6.6, 7.6, 8.3], "optB88-vdW": [8.2, 8.9, 9.4], "RPBE": [7.3, 8.2, 8.8], "range": [1.6, 1.3, 1.1], "range_without_RPBE": [1.6, 1.3, 1.1]}}}, "in_rev-vdW-DF2": {"apart": {"Ni(tmeda)Cl2*": "Cl to 1 Al (×2)", "Al*": "Al to 7 Al and 1 Ni"}, "along_the_path": {"before": {"eV_against_the_top_on_the_structures_mesh": -0.18, "parting_Ni1–Cl27_Å": 2.37, "forming_Cl27–Al28_Å": 3.81, "bonded": "Cl to 1 Al (×2); Al to 7 Al and 1 Ni"}, "top": {"eV_against_the_top_on_the_structures_mesh": 0.0, "parting_Ni1–Cl27_Å": 2.32, "forming_Cl27–Al28_Å": 3.27, "bonded": "Cl to 1 Al (×2); Al to 7 Al and 1 Ni"}, "after": {"eV_against_the_top_on_the_structures_mesh": -1.61, "parting_Ni1–Cl27_Å": 4.6, "forming_Cl27–Al28_Å": 2.3, "bonded": "Ni to 3 Al; Cl to 1 Al (×2); Al to 7 Al and 1 Ni"}}, "at_the_top": {"bonds_to_the_slab_Å": {"Cl26–Al(l)": [2.4], "Cl27–Al(l)": [2.3], "Al28–Al(l)": [2.56, 2.71, 2.73, 2.92, 2.95], "Al28–Ni(s)": [2.68], "Al28–Al(s)": [2.7, 2.88]}, "own_bonds_Å": {"Ni1–N6": 2.09, "C2–N6": 1.48, "N6–C7": 1.48, "N6–C11": 1.48, "C11–C14": 1.52, "Ni1–N17": 2.08, "C14–N17": 1.48, "N17–C18": 1.48, "N17–C22": 1.48, "Ni1–Cl26": 2.35, "Ni1–Cl27": 2.32}, "bader_charge_e": "not given, as its basins were doubtful", "work_function_eV": {"the_layer_alone": 4.48, "with_it": 2.98}, "moment_of_the_cell_μB": 1.0, "wavenumbers_cm-1": "22i 35 39 51 62 70 88 95 116 141 142 160 175 192 194 204 221 227 228 242 248 272 278 281 283 290 373 391 432 441 454 476 578 757 787 924 934 987 992 1001 1027 1041 1076 1078 1104 1141 1164 1194 1223 1226 1263 1266 1332 1362 1385 1386 1409 1416 1421 1421 1425 1434 1442 1443 1445 1445 1450 1460 2874 2881 2883 2888 2889 2903 2977 2991 2992 2997 3002 3014 3032 3035 3048 3053", "structure_Å": "Ni1 0.00 0.00 5.01; C2 0.32 -2.92 5.46; H3 -0.72 -3.01 5.13; H4 0.57 -3.78 6.11; H5 0.96 -2.96 4.57; N6 0.54 -1.65 6.17; C7 1.97 -1.57 6.57; H8 2.60 -1.65 5.68; H9 2.16 -0.61 7.05; H10 2.22 -2.39 7.27; C11 -0.33 -1.57 7.37; H12 -0.39 -2.56 7.87; H13 0.14 -0.88 8.08; C14 -1.71 -1.09 6.98; H15 -2.36 -1.02 7.88; H16 -2.18 -1.79 6.28; N17 -1.62 0.23 6.30; C18 -1.32 1.31 7.26; H19 -1.30 2.26 6.73; H20 -2.11 1.35 8.05; H21 -0.35 1.15 7.74; C22 -2.90 0.53 5.64; H23 -2.82 1.48 5.09; H24 -3.72 0.61 6.38; H25 -3.15 -0.26 4.92; Cl26 1.74 -0.22 3.46; Cl27 -0.09 2.20 4.26; Al28 0.35 4.63 2.11; Al(l) 2.70 -1.72 1.85; Al(l) 0.02 1.73 2.01; Al(s) 1.36 5.28 -0.30; Al(s) -1.03 3.62 -0.20; Ni(s) 1.30 2.84 0.36; Al(l) 2.86 3.62 1.98; Al(l) -0.37 7.49 1.99; Al(l) 2.33 6.51 2.13; Al(l) -2.13 5.22 1.84"}}, "notes": ["The equation's Al* is a further atom on the whole layer, which is often bound more weakly than the layer's own, and its coverage isn't the layer's. Handing the same piece to the layer's own atoms is another step, the plain splitting.", "Ni(tmeda)Cl2* is taken as it lands from the gas, with no full bond from its Ni to the slab. A form with one may be much lower, and may be the one in which it lands on another face.", "Some of the clean face's values are from a cell of another width."], "doubts": ["Some of these results are doubtful; see the notes after them."], "notes_on_the_results": {"doubts": ["In rev-vdW-DF2 2 of 4 starts of Ni(tmeda)Cl2* didn't stay as they were. The lowest of those became Ni(tmeda)Cl* + Cl*, 2.03 eV below the given state, which may be short-lived.", "On PET-MAD 18 of 112 starts of Ni(tmeda)Cl2* broke up, so it may split as it lands. Its state is only the lowest that stayed whole.", "Al* moves distant atoms of the slab or the layer by up to 0.43 Å, so its energy may include a change of the face itself.", "The top moves an atom of the slab or the layer by 0.79 Å, so it doesn't simply lie on the face as that was cut."]}, "run_times": ["a search for a fragment's layers with the learned potential PET-MAD (146 atoms): 3,855 s on 16 vCPUs (AMD EPYC).", "anneals by molecular dynamics, and relaxations with a learned potential, and not DFT (132 atoms): 59 s on one shared H100.", "relaxations with a learned potential, and not DFT (132 atoms): 1 s on one shared H100.", "rev-vdW-DF2 relaxation of a slab in our DFT code, 5 runs (132 atoms): 71 to 262 s each on 16 vCPUs (AMD EPYC, Intel Xeon).", "rev-vdW-DF2 single point on a slab in our DFT code, with a search for lower electronic states, 3 runs (132 atoms): 49 to 558 s each on 16 vCPUs (AMD EPYC).", "a search for a fragment's poses with the learned potential PET-MAD (159 atoms): 1,999 s on 16 vCPUs (AMD EPYC).", "a search for a step's saddles with the learned potential PET-MAD (160 atoms): 5,757 s on 16 vCPUs (AMD EPYC).", "rev-vdW-DF2 search for a saddle and its ends in our DFT code, with the learned potential PET-MAD choosing the steps (160 atoms): 33,754 s on 16 vCPUs (Intel Xeon).", "r²SCAN+rVV10 single point on a slab in our DFT code, with a search for lower electronic states (132 atoms): 943 s on 16 vCPUs (Intel Xeon).", "optB88-vdW single point on a slab in our DFT code, with a search for lower electronic states (132 atoms): 141 s on 16 vCPUs (Intel Xeon).", "RPBE single point on a slab in our DFT code, with a search for lower electronic states (132 atoms): 125 s on 16 vCPUs (Intel Xeon).", "rev-vdW-DF2 single point on a slab in our DFT code, with a search for lower electronic states (160 atoms): 535 s on 32 vCPUs (Intel Xeon).", "r²SCAN+rVV10 single point on a slab in our DFT code, with a search for lower electronic states (160 atoms): 326 s on 32 vCPUs (AMD EPYC).", "optB88-vdW single point on a slab in our DFT code, with a search for lower electronic states (160 atoms): 254 s on 32 vCPUs (AMD EPYC).", "RPBE single point on a slab in our DFT code, with a search for lower electronic states (160 atoms): 159 s on 32 vCPUs (AMD EPYC).", "rev-vdW-DF2 force constants of an adsorbate by finite differences in our DFT code, 5 runs (160 atoms): 1,335 to 5,688 s each on 16 vCPUs (AMD EPYC, Intel Xeon)."]}